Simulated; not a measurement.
{"formula": "MgHgCd2S4", "space_group": "I-42m", "property": "point defect", "of": {"defect": "Hg on Cd's site"}, "method": {"name": "DD-RSH-CAM supercell at one k-point, with the atoms held where r²SCAN+rVV10 left them after a search in PBEsol, and corrected for its size", "program": "VASP 6.6.1, with our DFT code for the band gap and the permittivities, and pydefect 0.10.1 for the correction", "known_error": "This sort of defect wasn't checked systematically, but donors' levels deeper than 0.1 eV were 0.4 eV from measured ones on average, and anion vacancies' 0.2 eV."}, "notes": ["Charges from +2 to −2 were calculated, in a supercell of 48 atoms whose images lie 10.9 Å apart. There, at one mean-value k-point, away from Γ, VASP relaxed 14 defect structures with PBEsol, and then, with r²SCAN+rVV10, the best at each charge that the defect held. A relaxation stops, often at its first step in the second functional, once it is predicted to gain under 4 meV more in the first or 8 meV in the second, and that gain is counted. One that runs out of steps may have up to 50 meV left. The size correction (after Kumagai and Oba) uses a static permittivity of 9.7 to 10.7 by axis.", "VASP then ran DD-RSH-CAM on three of the defect's structures and on the perfect cell, with the atoms held. Those are the states that were stable in r²SCAN or might become so, and the hybrid hasn't tested any other charge. The valence-band top is the perfect cell's highest level, moved by r²SCAN's step from its k-point to the true top, and the gap of 2.8 eV is DD-RSH-CAM's by our DFT code. These values leave out spin–orbit coupling, which hardly changes the ground state's gap. DD-RSH-CAM's share of exact exchange falls from 100% at short range to 18% at long range, which is the inverse of the crystal's electronic permittivity, and is half way between at 0.4 Å.", "An electron that might trap itself beside it wasn't sought. This Hg has no valence electron left to give once the defect's charge is 0, so at +2 the further holes are on the host's atoms, some of which may have formed a new bond. Only the nearest neighbours are listed, so longer bonds may be left out.", "The remaining notes are on the crystal's structure and ground state.", "The gap in r²SCAN+rVV10 is typically 20 to 30% too narrow, by our tests."], "structure": {"cell": {"a": 5.8, "c": 11.644}, "sites": [["Mg", "2a", 0, 0, 0], ["Hg", "2b", 0, 0, 0.5], ["Cd", "4d", 0, 0.5, 0.25], ["S", "8i", 0.2409, 0.2409, 0.1227]], "relaxed_in": "r²SCAN+rVV10", "starting_structure": "a calculated one from the Alexandria database"}, "values": {"host_band_gap_eV": 2.79, "stable_charges": [2, 0], "transition_levels": [{"charges": "+2/0", "above_valence_band_eV": 0.35, "below_conduction_band_eV": 2.45}]}, "ground_state": {"method": "r²SCAN+rVV10", "program": "our DFT code", "energy_above_hull_meV_per_atom": 29, "magnetic_order": "none"}, "notes_on_the_results": {"notes": ["As the Fermi level rises through the gap, the defect's charge goes from +2 to 0. (+2/0) lies 0.35 eV above the valence-band top and 2.45 eV below the conduction-band bottom. It takes more than one electron at once (negative U), and there the charge +1 lies 0.38 eV higher. No negative state was found to be stable in the gap.", "Counting from the valence-band top, the study from r²SCAN+rVV10's energies, in HSE06's gap of 2.2 eV, has no level in the gap.", "At a charge of 0, it has 4 S at 2.55 Å, where Cd had 4 S at 2.53 Å. At a charge of +2, it has 4 S at 2.37 to 2.89 Å, where Cd had 4 S at 2.53 Å, and lies 1.0 Å off the site, and 2 S atoms have moved 1.0 Å off their sites."]}, "run_times": {"this_property": ["Our DFT code, r²SCAN DFPT permittivity and Born charges with their ground state (8 atoms, 75 k-points, further k-points of its own for the field's response): 18 s on 16 vCPUs (Intel Xeon).", "Our DFT code, RPA@r²SCAN dielectric matrix at one q-point with its ground state (8 atoms, 4 k-points, 817 empty bands, 150 eV screening cutoff): 18 s on 16 vCPUs (AMD EPYC).", "Our DFT code, DD-RSH-CAM single point (8 atoms, 75 k-points): 28 s on 16 vCPUs (AMD EPYC).", "Our DFT code, r²SCAN single point, 2 runs (8 atoms): 6 s (75 k-points) and 14 s (200 k-points) on 4 vCPUs (Intel Xeon 6975P-C).", "Our DFT code, r²SCAN single point with band energies, 3 runs (8 atoms): from 8 s (75 k-points, bands at 3 k-points) to 12 s (75 k-points, bands at 49 k-points) on 4 vCPUs, summing to 30 s.", "Our DFT code, HSE06 single point (8 atoms, 75 k-points): 26 s on 16 vCPUs (AMD EPYC).", "Our DFT code, r²SCAN DFPT Γ-point phonons, permittivity and Born charges with their ground state (8 atoms, 75 k-points, further k-points of its own for the field's response): 33 s on 16 vCPUs (AMD EPYC).", "pydefect, finite-size charge corrections, 17 runs: 2 to 3 s each on 4 vCPUs, summing to 41 s.", "Its runs, timed or not, include those on the perfect crystal, and the semilocal search for the defect's structures."]}}